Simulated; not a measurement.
{"film": "amorphous In–W–Zn oxide (In:W:Zn = 3:1:2)", "defect": "an oxygen vacancy", "series": "Oxygen vacancies in amorphous In–W–Zn oxide (In:W:Zn = 3:1:2), from site to site", "method": "Plane-wave PAW DFT in our DFT code, at the one k-point (¼, ¼, ¼) and at the film's own fixed lattice. r²SCAN found the structures, with the middle of a smooth cutoff at 330 eV in the searches and then at 540 eV. HSE06, DD-PBE0 and HISS are single points at those structures, at 510 eV. DD-PBE0 has 1/ε∞ = 0.254 of exact exchange, by the film's calculated ε∞, and HISS is a double range-separated hybrid. An even number of electrons was relaxed without spin, and then tested for a lower magnetic state in r²SCAN, but in the hybrids' single points only at saddles with a narrow gap, and where W has about a fifth or more of r²SCAN's highest filled level. \"HSE06, relaxed\" is no single point, but has each structure converged again in HSE06. At each charge DFT relaxed starting structures about the site, and for a full shell that stayed there a learned potential proposed more. The lowest form at the site was taken, which needn't be the lowest in the cell. Where hops were searched, it then settled, step by step, into any lower minimum that it reaches with its electrons kept, either over less than 0.2 eV or, if that minimum is no hop away, by a way no higher than its lowest hop. Values are for the settled form unless they say otherwise. No search was made for single electrons on one or two W ions, which r²SCAN may not hold. A vacancy lies at that O site of the perfect film which is left over when all O are matched to those by the least movement, so it can move while trapped electrons stay on some of the same metals. An ionised one often settles at another site, and its main level then includes that move. Annealing, which wasn't done, would let an ionised one find lower sites and the glass close up further about it, and so raise its levels. Where no other start held two electrons, some moved metals or an O by 1 to 3 Å to make room for them, and how fast such a form arises is unknown. A formation energy has the Fermi level at the conduction edge, counts O from ½O₂ and H from ½H₂ at rest, and has Kumagai and Oba's correction for a charge's images. A level (q/q′) is the Fermi level at which those charges tie. Levels are counted from the same method's conduction edge in the perfect cell, with its atoms at rest, so a negative one is in the gap and a positive one in the band. That edge is at Γ, from a 2×2×2 mesh. Electrons that spread over more than a quarter of the atoms are the band's, and give no value. Atoms' shares and charges, lengths and harmonic wavenumbers are r²SCAN's. A free energy adds the ideal gas and three modes for each atom that comes or goes, and no other change in the film's vibrations or edges. To see whether the glass itself had relaxed, each full shell's form was undone, with any missing O put back in the best of up to 25 holes. A form one hop away wasn't, and may include such a gain. It's the end of one of the lowest few hops, and others may end lower. A metal counts as bonded to O and to H within 2.65 and 2.45 Å for In, 2.55 and 2.25 Å for W and 2.5 and 2.25 Å for Zn. A bond to O is broken or made if it passes that by 0.15 Å on both sides. Coordinates are in Å from the O, the vacant site, the H or the middle of two H.", "film's_making": "The film is modelled by 6 cubic and periodic cells of 155 atoms, with no surface and no hydrogen of their own. They're fully oxidised (In at +3, W at +6, Zn at +2), so no cation dopes them, and they have no carriers. A learned potential cooled each from a melt, at 30 K/ps from 1,900 to 700 K, at no pressure. Its cations began mixed at random, and cells so small can't show whether they would separate. r²SCAN relaxed the cells to zero pressure, though a cube keeps a shear stress, mostly of 1 to 2 GPa, and aged them: it put a vacancy (neutral, and +2) or a proton at each O, or a hydride beside each metal atom, relaxed, undid that and relaxed again, and kept forms that were over 0.04 eV lower with no O–O or metal–metal bond. A wider search can still find lower ones. A sputtered or ALD film isn't made so, and its structure may differ.", "known_errors": "A random sample of defects was repeated, across some tens of amorphous oxides of In or Sn with various other cations. At the same structures, 34 r²SCAN levels differed in VASP by 0.03 eV, and 70 formation energies by 0.05 (root mean squares; 2 and 4% of the gap). From each method's conduction edge, 136 levels lay on average 0.53 eV higher in r²SCAN than in the RPA with G₀W₀'s edge, and 0.38 higher in HSE06 (20 and 14% of G₀W₀'s gap). DD-PBE0's and HISS's differed from the RPA's by 2 and 4% of it (root mean squares), though their gaps are 19 and 23% wider. None of those was a one-electron level, or that of a hydroxyl's own search. The following tests are of the same methods in amorphous In–Ga–Zn oxides, and not in this film. At 34 sites r²SCAN's search was repeated with twice the effort and another seed. Of their 60 forms, 49 kept their energy within 0.05 eV. Seven came out lower, by up to 0.4 eV (about 30% of r²SCAN's gap), and four higher, by up to 0.75. Forms in five compositions were relaxed again in cells eight times as large, in r²SCAN at the lower cutoff and with no new search. Some bare vacancies then gave their electrons to the band, and fell by 0.4 to 1.5 eV (30% of r²SCAN's gap or more), so the small cell can hold forms that a film wouldn't. They were all three neutral ones whose filled level lay within 0.3 eV of the conduction edge, three of 13 from there to 0.7, and seven of nine at +1 within 0.6, but none of 13 deeper forms. With electrons kept at the defect, 39 levels moved by 0.05 eV (root mean square; 4% of that gap), and 81 formation energies by 0.06, but 20 others, in which more than five atoms move over 0.5 Å, by 0.18 (15%). Where the ionised vacancy barely stays at its site, how far it settles depends on the search. ", "lab_check": "Nothing that this method gives for defects in this film has been checked against measurements. Against six measured amorphous oxides with Sn or Mg, HSE06's gaps were on average 31% too narrow, and HISS's and DD-PBE0's 12 and 15% off (root mean squares). What follows is of the same method in oxides of In, Ga and Zn alone. We found no measured thermodynamic level or formation energy of this defect in an amorphous film, so those and their trends with composition are unchecked. In crystalline ZnO, each method makes the vacancy deep, with no stable +1 charge, as is observed. Its filled level's depth there was 32% (1.0 eV) less than its absorption peak's energy in HSE06, which misses our bar of 0.8 eV, and 9 to 11% less in DD-PBE0 and HISS. With no bar set, 53 neutral vacancies' filled levels in amorphous InGaZnO₄ were compared with the mean optical depths of states in two sorts of transistor, which were put down to vacancies only by comparison with DFT. On average HSE06's were 17 and 31% too shallow, DD-PBE0's 36 and 13% too deep, and HISS's within 15%. HSE06's gap of amorphous InGaZnO₄ is 21% under measured ones, and DD-PBE0's and HISS's are 8 to 9% over.", "cell": {"atoms": "In30 W10 Zn20 O95", "side_Å": 12.64, "film's_density_g/cm³": 6.67}, "site": "cell 2, site 113 (In4), an O that was chosen at random, apart from its cell's others, but its defect then led to a lower form of the cell, in which it needn't be a typical one", "that_O_in_the_perfect_film": {"its_metals_(and_how_many_O_each_has)": "In at 2.09 Å (5 O), In at 2.09 Å (6 O), In at 2.14 Å (5 O), In at 2.35 Å (7 O)", "Bader_charge_e": -1.27, "electron's_potential_energy_over_the_mean_at_O_eV": -0.51, "atoms_within_3.5_Å_xyz": "O 0.00 0.00 0.00; In -0.34 0.51 2.00; In 1.23 -1.55 -0.70; In 0.24 1.57 -1.43; In -2.01 -0.99 -0.73; O -0.69 -2.61 -0.12; O -2.33 0.03 1.53; O -1.21 2.53 -0.21; O 1.39 -0.09 -2.44; O -1.03 -0.49 -2.83; O -0.63 -1.98 2.58; O 1.57 -2.74 1.13; O 2.10 2.47 -1.05; O 1.37 0.17 3.16"}, "cell's_gap_eV": {"r²SCAN": 1.76, "HSE06": 2.83, "DD-PBE0": 3.58, "HISS": 3.69, "HSE06, relaxed": 2.9}, "calculated_static_permittivity_in_the_correction": 18.7, "charges": [{"charge": "+2", "starting_structures": "23, of which 23 went to another place or bonding", "has_settled_at_another_O_site": {"its_metals_(and_how_many_O_each_has)": "Zn at 2.02 Å (4 O), W at 2.09 Å (6 O), In at 2.26 Å (5 O), In at 2.27 Å (6 O)", "Bader_charge_e": -1.28, "electron's_potential_energy_over_the_mean_at_O_eV": 0.35}, "from_the_chosen_site_Å": 2.81, "film's_change": {"furthest_move": "O by 2.96 Å", "move_over_0.5_Å": "6 O, 3 Zn, 3 In and 1 W", "bonds_broken": "4 In–O, 1 W–O and 4 Zn–O", "bonds_made": "5 In–O, 1 W–O and 3 Zn–O"}, "atoms_within_3.5_Å_xyz": "O -1.44 -0.14 0.60; O 0.49 -1.38 -1.23; W -1.36 -1.32 -1.17; In -0.27 -1.38 1.98; In -0.96 1.87 1.25; Zn 1.85 -0.21 -1.72; O -1.56 0.14 -2.18; O -0.81 -2.77 0.24; O -0.86 2.71 -0.72; O -0.34 0.50 2.93; O 1.72 -1.92 1.54; O 1.40 1.68 -2.20; O 0.97 2.60 1.42; O 3.28 -0.11 -0.54; In -0.76 2.04 -2.70", "formation_energy_eV": {"r²SCAN": 3.07, "HSE06": 3.08, "DD-PBE0": 3.78, "HISS": 3.92, "HSE06, relaxed": 3.12}, "of_which_the_images'_correction_in_r²SCAN_eV": 0.22}, {"charge": "+1", "starting_structures": "2, of which 1 gave electrons to the conduction band", "trapped_electrons": {"of_the_highest_filled_level": "In with 4 O has 20% (and gains 0.37 e), In with 5 O has 13% (and gains 0.24 e)", "closest_of_those_metals": "In–In at 3.64 Å, against 3.74 in the perfect film"}, "film's_change": {"furthest_move": "O by 0.41 Å", "bonds_broken": "1 Zn–O", "bonds_made": "1 In–O"}, "trapped_electrons'_Kohn–Sham_level_eV": {"r²SCAN": -1.43, "HSE06": -2.01, "DD-PBE0": -2.73, "HISS": -2.59, "HSE06, relaxed": -1.87}, "formation_energy_eV": {"r²SCAN": 4.83, "HSE06": 4.86, "DD-PBE0": 5.23, "HISS": 5.73, "HSE06, relaxed": 4.8}, "of_which_the_images'_correction_in_r²SCAN_eV": 0.09}, {"charge": "0", "starting_structures": "36, of which 1 went to another place or bonding and 9 gave electrons to the conduction band", "trapped_electrons": {"of_the_highest_filled_level": "In with 3 O has 19% (and gains 0.70 e), In with 5 O has 12% (and gains 0.42 e)", "closest_of_those_metals": "In–In at 3.03 Å, against 3.74 in the perfect film"}, "film's_change": {"furthest_move": "In by 0.53 Å", "move_over_0.5_Å": "1 In"}, "atoms_within_3.5_Å_xyz": "In 0.01 0.43 1.60; In 1.21 -1.36 -0.53; In 0.25 1.53 -1.53; In -2.19 -1.02 -0.77; O -0.71 -2.43 -0.10; O -2.20 -0.08 1.39; O -1.19 2.37 -0.27; O -0.94 -0.33 -2.58; O 1.49 -0.04 -2.39; O -0.58 -2.02 2.65; O -0.34 2.31 2.46; O 1.54 -2.82 1.15; O 2.06 2.51 -1.07", "trapped_electrons'_Kohn–Sham_level_eV": {"r²SCAN": -1.64, "HSE06": -2.32, "DD-PBE0": -3.04, "HISS": -2.93, "HSE06, relaxed": -2.32}, "formation_energy_eV": {"r²SCAN": 3.62, "HSE06": 3.39, "DD-PBE0": 3.41, "HISS": 3.82, "HSE06, relaxed": 3.39}, "a_lower_form_one_hop_away": {"hop": "the vacancy moves", "barrier_in_r²SCAN_eV": 0.32, "formation_energy_eV": {"r²SCAN": 3.56, "HSE06": 3.23, "DD-PBE0": 3.27, "HISS": 3.62, "HSE06, relaxed": 3.21}}}], "level_(+2/0)_from_the_conduction_edge_eV": {"r²SCAN": 0.27, "HSE06": 0.15, "DD-PBE0": -0.19, "HISS": -0.05, "HSE06, relaxed": 0.14}, "that_level_with_the_lower_forms_one_hop_away_eV": {"r²SCAN": 0.25, "HSE06": 0.07, "DD-PBE0": -0.26, "HISS": -0.15, "HSE06, relaxed": 0.05}, "stable_charge_at_the_conduction_edge,_before_any_hop": {"r²SCAN": "+2", "HSE06": "+2", "DD-PBE0": "0", "HISS": "0", "HSE06, relaxed": "+2"}, "those_methods_agree_on_it": false, "levels_with_every_charge_at_the_chosen_site_eV": {"(+1/0)": {"r²SCAN": -1.21, "HSE06": -1.48, "DD-PBE0": -1.83, "HISS": -1.9, "HSE06, relaxed": -1.42}}, "notes": ["Adding this defect and undoing it lowered the cell by 0.06 eV in r²SCAN, so the search began again from the lower cell, in which the chosen O may have moved, and all values are counted from that.", "At charge +2, it settled further once its search was pooled with another in this cell.", "At charge +2, the film doesn't go back once the defect is undone, but in r²SCAN stays 0.12 eV over where it began."], "note_on_the_runs": "A run of rough relaxations has up to four, with the time of all and the steps of the longest.", "run_times": ["rough r²SCAN relaxations of a search, in our DFT code, 66 runs (154 to 155 atoms): 56 to 2,960 s each on 4 vCPUs (AMD EPYC, AMD EPYC 9755, Intel Xeon).", "relaxations with a learned potential, and not DFT, 3 runs (154 atoms): 5 to 7 s each on one shared H100.", "r²SCAN relaxation and single point, in our DFT code, 7 runs (154 to 155 atoms): 281 to 706 s each on 8 vCPUs (AMD EPYC, AMD EPYC 9755, Intel Xeon).", "single points in HSE06, DD-PBE0, HISS, with the search for lower states, in our DFT code, 4 runs (154 to 155 atoms): 41 to 191 s each on one H100.", "HSE06 relaxation and single point, in our DFT code, 4 runs (154 to 155 atoms): 23 to 67 s each on one H100.", "the molecule O₂ in each method, in our DFT code (2 atoms): 59 s on one H200.", "r²SCAN force constants by finite differences, in our DFT code (155 atoms): 209 s on 8 vCPUs (AMD EPYC).", "single points in r²SCAN, HSE06, DD-PBE0, HISS, with the search for lower states, in our DFT code (155 atoms): 128 s on one H100.", "single points in HSE06, with the search for lower states, in our DFT code (155 atoms): 40 s on one H100."]}